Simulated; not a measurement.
{"material": "amorphous Ge₂₈Se₃₉Te₃₃", "family": "selector and phase-change alloys", "design": {"base": "Se", "second": "Te", "second_percent": 33, "third": "Ge", "third_percent": 28, "fourth": null, "fourth_percent": 0}, "nominal_atomic_percent": {"Ge": 28.0, "Se": 39.0, "Te": 33.0}, "method": "One cell of this glass, which learned potentials quenched from the melt and DFT then relaxed. One cell's values scatter about the glass's. The melts were cooled under a load, which was chosen to bring six trial glasses near their measured densities. So fast a quench leaves more disorder than a real glass has, and the composition may really crystallise or unmix. VASP then calculated the cells in r²SCAN+rVV10 at one k-point, without spin. A cell counts as relaxed if no force is over 0.15 eV/Å. A learned potential proposes how the ions follow a strain or a field, and directions in which it slides are pinned. That can leave one cell's modulus a fifth too high. The moduli are Voigt's averages, an upper bound. Neighbours are counted within 0.4 Å of the sum of their covalent radii but not across four-membered rings, and their means are over the atoms. The mean bond length averages each kind of bond's median. The formation energy is from the elements' crystals and molecules, whose runs had their own cutoff and k-meshes, with no correction. The electrons' responses are plain r²SCAN's. The spectrum is of independent electrons on a finer mesh, with the empty bands raised by HSE06's shift. Tauc's line is fitted where α is 100,000 to 400,000 per cm. The index is at 1550 nm, from that spectrum alone. The index leaves out the defects' absorption, below the Tauc gap or under 0.25 eV in r²SCAN. A nearly gapless cell's index can be a fifth from the others'.", "check_against_measurements": {"summary": "Against measurements on chalcogenide films and glasses, this method's mean error, and its root-mean-square error in a change, were: density 3% low and 4% (32 cases, and 1 with no value); Young's modulus 14% low and 20% (32 cases); index 7% high and 11% (18 cases); dielectric constant κ 4% high and 24% (8 cases, and 2 with no value); Tauc gap 22% low and 29% (27 cases). Over amorphous materials of all sorts, they were 1% high and 2% for 50 bond lengths, and 1% high and 13% for 53 coordination numbers. Between like materials the Tauc gap did no better than predicting no change. There were too few cases to judge dielectric constant κ. No formation energy or thermal conductivity was compared.", "properties": {"density": {"bar": "met", "least_change_taken_as_resolved": "10%"}, "Young's modulus": {"bar": "missed, with an error in a change of 20%, against a bar of 13% and 44% for predicting no change", "least_change_taken_as_resolved": "22%"}, "refractive index": {"bar": "missed, with an error in a change of 11%, against a bar of 3.5% and 22% for predicting no change", "least_change_taken_as_resolved": "13%"}, "mean bond length": {"bar": "missed, with an error in a change of 2.7% among films, against a bar of 2% and 22% for predicting no change", "least_change_taken_as_resolved": "4%"}, "mean coordination number": {"bar": "missed, with an error in a change of 13% (15% among films), against a bar of 10% and 69% for predicting no change", "least_change_taken_as_resolved": "17%"}}, "failed": {"Tauc gap, between like materials": "an error in a change of 29%, against a bar of 9% and 24% for predicting no change"}}, "atoms_in_the_cell": {"Ge": 28, "Se": 39, "Te": 33}, "density_g_per_cm3": 4.825, "youngs_modulus_gpa": 19.322, "mean_coordination": 2.56, "mean_bond_length_angstrom": 2.504, "formation_energy_ev_per_atom": -0.092, "bulk_modulus_gpa": 15.342, "shear_modulus_gpa": 7.488, "failures": [], "structure_from_the_learned_potential": {"cubic_cell_side_angstrom": 14.726, "positions_angstrom": {"Ge": [[5.809, 10.139, 11.47], [6.201, 12.803, 4.839], [2.29, 2.502, 11.349], [10.75, 3.154, 9.913], [8.626, 10.626, 6.684], [0.869, 13.728, 13.628], [10.317, 8.734, 4.102], [4.29, 7.012, 3.184], [1.932, 8.341, 5.704], [8.083, 3.811, 12.784], [11.629, 11.824, 10.046], [11.528, 1.308, 3.878], [13.811, 2.797, 9.618], [13.897, 7.684, 14.038], [3.251, 13.674, 5.364], [5.048, 6.999, 7.009], [9.69, 12.462, 3.778], [1.461, 5.194, 14.558], [9.831, 3.365, 6.343], [14.035, 11.889, 8.132], [14.155, 3.358, 2.44], [0.989, 1.162, 0.516], [5.461, 1.871, 11.355], [1.465, 12.019, 5.955], [8.328, 11.081, 9.128], [7.458, 0.252, 13.698], [1.98, 4.919, 8.766], [11.254, 5.067, 3.574]], "Se": [[3.972, 8.955, 1.832], [7.121, 0.178, 11.355], [9.491, 8.431, 6.352], [10.163, 2.761, 12.204], [9.449, 13.997, 14.586], [9.677, 6.745, 2.919], [10.475, 1.098, 5.994], [12.486, 4.773, 9.728], [5.163, 13.708, 6.836], [13.793, 1.974, 4.346], [6.0, 11.472, 9.518], [2.252, 6.472, 4.273], [7.845, 13.952, 3.583], [9.252, 10.353, 2.693], [14.555, 7.632, 6.643], [7.272, 2.475, 14.575], [12.342, 10.251, 8.379], [0.049, 1.787, 11.572], [8.9, 3.567, 8.545], [1.583, 11.196, 8.183], [2.582, 1.241, 5.338], [6.628, 10.571, 5.401], [6.512, 3.995, 11.011], [5.563, 13.974, 0.009], [0.719, 3.035, 7.923], [3.527, 8.783, 7.388], [9.633, 13.046, 9.541], [13.476, 2.172, 0.502], [12.034, 8.724, 0.43], [14.048, 13.031, 6.037], [13.58, 13.177, 10.056], [13.407, 5.597, 2.764], [10.248, 12.213, 6.042], [4.308, 12.862, 3.415], [12.026, 1.268, 9.262], [1.613, 10.26, 4.327], [1.069, 7.466, 0.684], [11.537, 4.951, 5.941], [2.271, 4.872, 11.147]], "Te": [[1.984, 3.651, 2.096], [6.416, 11.633, 0.588], [0.417, 6.992, 9.034], [6.472, 1.766, 6.332], [2.324, 12.955, 11.552], [1.88, 12.254, 0.799], [14.359, 9.387, 12.026], [4.685, 2.065, 4.236], [7.595, 4.083, 5.247], [4.234, 4.574, 7.526], [13.245, 10.382, 1.898], [10.282, 2.997, 2.343], [7.784, 10.686, 13.105], [6.298, 7.247, 4.748], [13.033, 12.529, 13.748], [2.14, 8.659, 11.16], [3.785, 2.017, 13.428], [5.473, 7.581, 10.892], [3.75, 1.476, 9.44], [13.004, 5.32, 13.451], [5.442, 5.07, 1.855], [3.5, 10.7, 12.76], [10.778, 6.569, 12.351], [7.055, 7.483, 8.632], [4.275, 5.53, 14.105], [0.711, 14.084, 2.527], [9.326, 9.144, 10.548], [12.842, 9.232, 4.373], [5.229, 8.211, 14.461], [11.385, 14.636, 12.992], [11.74, 13.678, 2.745], [8.632, 6.068, 13.963], [11.259, 10.597, 12.291]]}}, "structure_relaxed_by_dft": {"cubic_cell_side_angstrom": 14.75, "positions_angstrom": {"Ge": [[5.793, 10.211, 11.475], [6.214, 12.85, 4.855], [2.274, 2.468, 11.429], [10.771, 3.13, 9.988], [8.593, 10.607, 6.685], [0.91, 13.779, 13.631], [10.335, 8.764, 4.093], [4.327, 7.019, 3.148], [1.922, 8.367, 5.696], [8.09, 3.898, 12.803], [11.595, 11.832, 10.096], [11.539, 1.296, 3.903], [13.841, 2.719, 9.692], [13.912, 7.639, 13.991], [3.23, 13.71, 5.401], [5.054, 7.0, 7.006], [9.669, 12.457, 3.771], [1.455, 5.106, 14.549], [9.897, 3.362, 6.39], [14.007, 11.863, 8.139], [14.164, 3.376, 2.458], [1.137, 1.251, 0.577], [5.502, 1.898, 11.415], [1.447, 12.048, 5.94], [8.302, 11.095, 9.114], [7.544, 0.334, 13.776], [1.959, 4.832, 8.784], [11.261, 5.1, 3.584]], "Se": [[4.021, 8.938, 1.737], [7.185, 0.205, 11.432], [9.473, 8.414, 6.328], [10.178, 2.836, 12.297], [9.574, 14.305, 14.74], [9.693, 6.781, 2.908], [10.536, 1.089, 6.044], [12.528, 4.719, 9.715], [5.197, 13.767, 6.85], [13.802, 1.957, 4.347], [5.966, 11.528, 9.502], [2.27, 6.507, 4.243], [7.858, 14.01, 3.611], [9.235, 10.358, 2.667], [14.574, 7.591, 6.629], [7.217, 2.577, 14.594], [12.293, 10.24, 8.429], [0.036, 1.735, 11.671], [8.948, 3.569, 8.58], [1.532, 11.152, 8.142], [2.647, 1.287, 5.3], [6.61, 10.595, 5.36], [6.523, 4.035, 11.017], [5.649, 14.125, 0.11], [0.746, 2.891, 7.99], [3.536, 8.788, 7.38], [9.613, 13.063, 9.512], [13.587, 2.201, 0.493], [12.081, 8.675, 0.424], [14.035, 13.042, 6.059], [13.613, 13.124, 10.097], [13.43, 5.616, 2.782], [10.241, 12.183, 6.03], [4.306, 12.866, 3.459], [12.028, 1.19, 9.432], [1.608, 10.282, 4.305], [1.11, 7.433, 0.537], [11.604, 4.947, 5.944], [2.17, 4.842, 11.186]], "Te": [[1.979, 3.678, 2.175], [6.367, 11.748, 0.66], [0.413, 6.928, 9.004], [6.484, 1.795, 6.476], [2.416, 12.997, 11.563], [1.934, 12.27, 0.769], [14.328, 9.314, 11.961], [4.817, 2.007, 4.268], [7.647, 4.122, 5.361], [4.248, 4.554, 7.559], [13.175, 10.427, 1.871], [10.312, 3.003, 2.364], [7.713, 10.787, 13.212], [6.328, 7.258, 4.729], [13.026, 12.588, 13.708], [2.104, 8.687, 11.071], [3.814, 2.011, 13.499], [5.488, 7.652, 10.882], [3.762, 1.493, 9.503], [12.924, 5.278, 13.488], [5.431, 5.029, 1.853], [3.449, 10.706, 12.751], [10.828, 6.553, 12.187], [7.067, 7.497, 8.63], [4.293, 5.429, 14.103], [0.724, 14.102, 2.474], [9.294, 9.206, 10.566], [12.884, 9.222, 4.328], [5.252, 8.139, 14.403], [11.39, 14.697, 12.928], [11.764, 13.678, 2.795], [8.694, 6.213, 13.846], [11.206, 10.677, 12.37]]}}, "run_times": ["melt and quench on a learned NEP in LAMMPS, and an anneal on PET-MAD-S 1.6, 6 runs (100 atoms): 1,744 to 1,828 s each on 4 vCPUs (AMD EPYC).", "r²SCAN+rVV10 relaxation in VASP, 6 runs (100 atoms): 494 to 1,446 s each on 16 vCPUs (AMD EPYC, Intel Xeon).", "r²SCAN response to a field in VASP, 4 runs (100 atoms): 2,723 to 3,867 s each on 16 vCPUs (AMD EPYC).", "r²SCAN+rVV10 force constants in VASP, 4 runs (100 atoms): 747 to 1,000 s each on 16 vCPUs (AMD EPYC).", "r²SCAN+rVV10 elastic constants in VASP, 6 runs (100 atoms): 842 to 1,830 s each on 16 vCPUs (AMD EPYC, Intel Xeon).", "HSE06 levels in VASP, 4 runs (100 atoms): 179 to 280 s each on 16 vCPUs (AMD EPYC).", "r²SCAN optical spectrum in VASP, 4 runs (100 atoms): 497 to 1,348 s each on 16 vCPUs (AMD EPYC, Intel Xeon)."]}